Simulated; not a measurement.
{"step": "Rh(cod)(Cp)* → Rh(cyclo[CCHCHCHCH])(cod)* + H*", "covered_by": "H*, 16 in the cell, or 10.2 a nm²", "abbreviations": {"cod": "1,5-cyclooctadiene, C8H12", "Cp": "cyclopentadienyl, C5H5"}, "face": "Rh(111)", "about": "Part of a network of reactions for the thermal atomic layer deposition of Rh on itself. The slab was cut from the crystal at rev-vdW-DF2's lattice (a = 3.811 Å), and is 6.6 Å thick, with its lowest 50% of atoms held. In rev-vdW-DF2's tests of this slab with Cl, CO and an adatom, a finer k-mesh than the energies' moved an energy of adsorption by up to 0.01 eV (0.6%), a wider cell (where the site was the same) by 0.04 eV (2.1%), and more held layers by 0.06 eV (3.0%), where the percentages are of those energies' mean size. The clean slab has no moment in rev-vdW-DF2, but r²SCAN+rVV10 has a magnetic state that is 3 meV an atom lower, which isn't used.", "method": "Plane-wave PAW DFT in our DFT code. rev-vdW-DF2 made the structures and vibrations, from starts that learned potentials proposed, and r²SCAN+rVV10, optB88-vdW and RPBE are single points on those structures. optB88-vdW is close kin to rev-vdW-DF2, so their agreement shows little. RPBE has no dispersion, so it binds large fragments too weakly, to the slab and to each other. A star marks what is adsorbed. Energies are electronic, with no zero-point energy unless they say so. PET-MAD ran with D3 dispersion. The slab is Rh100, with its lowest 50 atoms held, in a cell of 1.57 nm² by 27.5 Å, with a dipole correction. Its k-mesh is 2×2 shifted for structures and 3×3 for energies, which are extrapolated from a Gaussian smearing of 0.2 eV. Each energy had a search for lower electronic states. rev-vdW-DF2's also tested for a magnet, and the other methods have spin only where it found one. In a bond or a structure the slab's atoms are marked (s) and the layer's (l), and z is from the slab's highest atom under the layer alone. Atoms count as bonded within 1.22 times the sum of their covalent radii plus 0.1 Å, and hollows of different stacking aren't told apart. Wavenumbers are with the slab held still, so by the reduced mass the stretch of a bond to one of its atoms is too low, by up to about half where that atom is much the lighter. The layer is held still too, so the stretch of a heavy atom's bond to one of its light atoms can be several times too low. The layer's copies are spectators, and whatever the equation names is added to them. Every structure has that same count, which stay whole on the slab but are arranged anew, and its energy is taken against the layer alone, as its own search arranged it, which needn't be the lowest way. What is added can squeeze the spectators into the rest of a small cell, which can cost more than on a wide face at this coverage. Only a metal atom that is added, bare or in a complex, may bond to spectators, and not if one of its ligands is their like. Any other bond to one counts as another species, and so as another step. Whether such a layer would form, or last at a process's temperature, isn't tested here. Each reactant and product is at its lowest found, in a cell of its own with the whole layer. But Rh(cod)(Cp)* was sought by landing the free molecule, so a lower form may lie behind a barrier. A path may pass through such a form, and the values still count from the given one.", "the_layer_alone_in_rev-vdW-DF2": {"copies_by_their_bonds": {"H to 3 Rh": 16}}, "search": "The learned potential PET-MAD began 18 scans and 40 guesses with the bonds half made, tried tops in 64 further arrangements of the spectators, and refined the lowest. DFT tried 3 of its lowest paths, and a lower one may exist. Moves between sites, of the spectators too, are taken to be faster than the step.", "known_errors": ["Against 15 barriers of small molecules on Ru, Rh, Ir and NiAl, derived from measurements (three are those of functionals that match molecular beams, one of them RPBE), the mean absolute error was 0.41 eV (46% of the mean size) in rev-vdW-DF2, 0.50 (55%) in r²SCAN+rVV10, 0.35 (39%) in optB88-vdW and 0.16 (18%) in RPBE. On average rev-vdW-DF2 put the 7 from the gas 0.56 eV (77%) too low, the 5 splittings on the surface 0.29 eV (31%) too low and the 3 recombinations 0.28 eV (22%) too high. In rev-vdW-DF2, 29 differences between them of over 0.2 eV (0.87 on average) were 58% off, and 86% had the right sign. So rev-vdW-DF2 missed our pass mark (0.2 eV and 25%, with differences under 50% off and 85% right in sign). RPBE met it. Trends between faces are barely tested. No measured case had a halogen, a precursor or a large ligand, or was on Mo or a silicide.", "In all 26 whole reactions that were checked against tabulated enthalpies (of metal halides, carbonyls and RuO₄), all four methods put the way from the gaseous precursor to the film too far uphill, by a mean 1.6 to 1.9 eV a molecule (47% to 57% of the mean size). Their spread doesn't show this error, and how it's shared among the steps is unknown.", "That check is of clean faces. Among spectators only two values were checked, water's binding among O on Ru and CO's barrier to burning among O on Rh (with 0.44 of a layer, against the measured 0.5), and the mean absolute error was 0.18 eV (20% of the mean size) in rev-vdW-DF2, 0.33 (37%) in r²SCAN+rVV10, 0.18 (21%) in optB88-vdW and 0.27 (30%) in RPBE. These are too few for a pass.", "A lower arrangement may exist. A fragment that is no step's reactant has seldom had such a start.", "Of 161 random states and tops on covered faces, a search twice as long from another seed found one lower by over 0.1 eV for 29 (18%), by 1.12 eV at most, and only a higher one for 25. It found one for 1 of the 2 that had none.", "In 14 random cases with no spin in the narrower cells, VASP's r²SCAN+rVV10 gave the saddles' heights over their two ends within 0.008 eV of this program's on average (1.0% of their mean size), and 0.04 eV at worst."], "outcome": "The top is a saddle that was converged on DFT's forces, with a negative curvature along its mode. DFT relaxations from its two sides gave the structures before and after it. Those could stop at 0.05 eV/Å, so either may be a shelf and no true minimum.", "top_above_the_reactants_eV": {"covered": {"rev-vdW-DF2": 0.42, "r²SCAN+rVV10": 0.45, "optB88-vdW": 0.37, "RPBE": 0.51, "range": "0.14 eV, 32% of their mean size (0.08 eV without RPBE)"}, "clean": {"rev-vdW-DF2": 0.51, "r²SCAN+rVV10": 0.53, "optB88-vdW": 0.46, "RPBE": 0.65}}, "top_above_the_free_molecule_eV": {"covered": {"rev-vdW-DF2": -0.94, "r²SCAN+rVV10": -1.33, "optB88-vdW": -0.96, "RPBE": 0.94, "range": "2.27 eV, 218% of their mean size (0.39 eV without RPBE)", "signs": "differ, but only by RPBE's"}, "clean": {"rev-vdW-DF2": -1.04, "r²SCAN+rVV10": -1.4, "optB88-vdW": -1.05, "RPBE": 0.83}}, "rise_of_the_top_from_the_clean_face_eV": {"rev-vdW-DF2": 0.1, "r²SCAN+rVV10": 0.07, "optB88-vdW": 0.09, "RPBE": 0.12, "range": "0.05 eV, of values near zero (0.03 eV without RPBE)", "signs": "agree"}, "rates": {"about": "By transition-state theory, at kT/h over the highest in free energy of the top and the two sides, with no tunnelling, diffusion or count of equivalent paths. Where two fragments meet, a constant is per site, and is to be multiplied by both coverages. The adsorbate's atoms vibrate harmonically on a rigid slab, with imaginary modes and those under 50 cm⁻¹ raised to that, which understates the entropy of what is loosely bound. They leave out the layer's own vibrations and the entropy of its arrangements. The products apart have no energy here, so no rise to them is counted.", "°C": [200, 300, 400], "forward": {"rev-vdW-DF2_zero_point_change_to_the_top_eV": -0.13, "rev-vdW-DF2_prefactor_over_the_top_at_300_°C_per_s": "1.1e+13", "log10_rate_constant_per_s": {"rev-vdW-DF2": [9.9, 10.5, 10.9], "r²SCAN+rVV10": [9.5, 10.2, 10.6], "optB88-vdW": [10.4, 10.9, 11.3], "RPBE": [8.9, 9.6, 10.2], "range": [1.5, 1.3, 1.1], "range_without_RPBE": [0.9, 0.7, 0.7]}}, "from_the_gas": {"about": "Of an ideal gas that is trapped at every collision, and then either leaves or takes this step, on 15 sites a nm². It assumes a free way to where the path begins, which may be a ready hole in the layer, so the real chance may be orders of magnitude lower.", "collisions_per_site_and_s_at_10_Pa": [4900.0, 4400.0, 4100.0], "log10_chance_per_collision_if_the_way_in_is_free": {"rev-vdW-DF2": [0.0, 0.0, 0.0], "r²SCAN+rVV10": [0.0, 0.0, 0.0], "optB88-vdW": [0.0, 0.0, 0.0], "RPBE": [-13.9, -12.2, -11.0], "range": [13.9, 12.2, 11.0], "range_without_RPBE": [0.0, 0.0, 0.0]}}}, "in_rev-vdW-DF2": {"apart": {"Rh(cod)(Cp)*": "C to 1 Rh (×5)", "H*": "H to 3 Rh"}, "along_the_path": {"before": {"eV_against_the_top_on_the_structures_mesh": -0.12, "parting_C24–H25_Å": 1.16, "bonded": "C to 1 Rh (×3); H to 1 Rh"}, "top": {"eV_against_the_top_on_the_structures_mesh": 0.0, "parting_C24–H25_Å": 1.5, "bonded": "C to 3 Rh; H to 1 Rh"}, "after": {"eV_against_the_top_on_the_structures_mesh": -0.66, "parting_C24–H25_Å": 2.71, "bonded": "C to 3 Rh; H to 3 Rh"}}, "at_the_top": {"bonds_to_the_slab_Å": {"C24–Rh(s)": [2.06, 2.44, 2.46], "H25–Rh(s)": [1.67]}, "own_bonds_Å": {"Rh1–C2": 2.14, "Rh1–C4": 2.13, "C2–C4": 1.42, "C4–C6": 1.51, "C6–C9": 1.54, "Rh1–C12": 2.15, "C9–C12": 1.52, "Rh1–C14": 2.14, "C12–C14": 1.42, "C14–C16": 1.51, "C2–C19": 1.52, "C16–C19": 1.54, "Rh1–C22": 2.21, "Rh1–C24": 2.3, "C22–C24": 1.48, "Rh1–C26": 2.25, "C24–C26": 1.48, "Rh1–C28": 2.35, "C26–C28": 1.43, "Rh1–C30": 2.34, "C22–C30": 1.43, "C28–C30": 1.41}, "bader_charge_e": 0.17, "bader_charges_e": {"Rh1": 0.49, "C2": -0.09, "C4": -0.08, "C6": 0.06, "C9": 0.06, "C12": -0.09, "C14": -0.08, "C16": 0.05, "C19": 0.05, "C22": -0.15, "C24": -0.23, "C26": -0.15, "C28": -0.06, "C30": -0.06}, "work_function_eV": {"the_layer_alone": 5.46, "with_it": 4.11}, "wavenumbers_cm-1": "521i 27 32 44 51 57 100 131 165 171 179 183 236 257 278 323 324 370 375 380 445 470 496 526 544 563 572 675 684 762 766 771 791 795 808 811 814 825 857 861 872 879 954 957 960 975 983 996 1009 1046 1057 1072 1074 1085 1144 1160 1170 1200 1217 1227 1239 1282 1287 1291 1316 1319 1352 1355 1364 1400 1413 1423 1438 1448 1454 1464 1481 2895 2896 2938 2947 2954 2959 2975 2990 2996 3007 3020 3035 3073 3083 3132 3147", "to_the_nearest_spectators_Å": ["H18–H(l) 2.33", "H18–H(l) 2.51", "H3–H(l) 2.94"], "structure_Å": "Rh1 0.00 0.00 3.82; C2 0.84 1.96 3.98; H3 0.49 2.52 3.11; C4 -0.09 1.76 5.03; H5 -1.09 2.21 4.89; C6 0.26 1.44 6.46; H7 -0.66 1.09 6.97; H8 0.58 2.36 6.99; C9 1.34 0.34 6.58; H10 1.22 -0.18 7.54; H11 2.34 0.79 6.59; C12 1.25 -0.67 5.44; H13 0.90 -1.67 5.72; C14 2.02 -0.56 4.25; H15 2.23 -1.49 3.71; C16 2.97 0.57 3.94; H17 3.91 0.45 4.50; H18 3.24 0.48 2.87; C19 2.35 1.96 4.18; H20 2.80 2.68 3.47; H21 2.60 2.33 5.18; C22 -1.70 0.33 2.44; H23 -1.97 1.37 2.26; C24 -0.70 -0.44 1.67; H25 0.62 0.27 1.70; C26 -0.56 -1.70 2.44; H27 0.20 -2.45 2.28; C28 -1.55 -1.73 3.47; H29 -1.73 -2.57 4.14; C30 -2.25 -0.50 3.47; H31 -3.07 -0.22 4.13; Rh(s) -2.32 0.20 -0.06; Rh(s) -0.97 -2.15 -0.06; Rh(s) 0.39 0.19 0.04; H(l) 3.06 1.76 0.93; H(l) 4.44 -0.61 0.96; H(l) 1.75 4.08 0.96"}}, "notes": ["In RPBE the reactant lies above the free molecule at this structure, so barriers and rates from that state mean little there."], "doubts": ["The barrier to getting through the layer from the gas has no estimate here, and may be what limits this step."], "run_times": ["a search for a fragment's layers with the learned potential PET-MAD (137 atoms): 1,607 s on 16 vCPUs (AMD EPYC).", "anneals by molecular dynamics, and relaxations with a learned potential, and not DFT (116 atoms): 69 s on one shared H100.", "relaxations with a learned potential, and not DFT (116 atoms): 1 s on one shared H100.", "rev-vdW-DF2 relaxation of a slab in our DFT code, 4 runs (116 atoms): 57 to 90 s each on 16 vCPUs (AMD EPYC).", "rev-vdW-DF2 single point on a slab in our DFT code, with a search for lower electronic states, 4 runs (116 to 147 atoms): 74 to 4,242 s each on 16 vCPUs (AMD EPYC, Intel Xeon).", "a search for a fragment's poses with the learned potential PET-MAD (131 atoms): 1,422 s on 16 vCPUs (AMD EPYC).", "a search for a step's saddles with the learned potential PET-MAD, 2 runs (131 to 147 atoms): 2,119 to 2,359 s each on 16 vCPUs (AMD EPYC).", "a search for a fragment's poses among spectators with the learned potential PET-MAD (147 atoms): 1,070 s on 16 vCPUs (AMD EPYC).", "rev-vdW-DF2 search for a saddle and its ends in our DFT code, with the learned potential PET-MAD choosing the steps (147 atoms): 7,965 s on 16 vCPUs (Intel Xeon).", "r²SCAN+rVV10 single point on a slab in our DFT code, with a search for lower electronic states, 2 runs (116 to 147 atoms): 398 to 533 s each on 16 vCPUs (AMD EPYC).", "optB88-vdW single point on a slab in our DFT code, with a search for lower electronic states, 2 runs (116 to 147 atoms): 119 to 293 s each on 16 vCPUs (AMD EPYC, Intel Xeon).", "RPBE single point on a slab in our DFT code, with a search for lower electronic states, 2 runs (116 to 147 atoms): 121 to 197 s each on 16 vCPUs (AMD EPYC, Intel Xeon).", "rev-vdW-DF2 force constants of an adsorbate by finite differences in our DFT code, 6 runs (147 atoms): 1,264 to 4,725 s each on 16 vCPUs (AMD EPYC, Intel Xeon)."]}